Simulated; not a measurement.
{"material": "amorphous SiO₂/largely crystalline HfO₂ with an oxide layer of 50% Ac and 50% Tl, at 3.6×10¹⁴ cations/cm²", "family": "thinner and thicker dipole layers between amorphous silica and largely crystalline hafnia", "design": {"dopant": "Ac", "codopant": "Tl", "share": 50, "cations": 4}, "added_cations_1e14_per_cm2": {"Ac": 1.81, "Tl": 1.81}, "method": "Learned potentials made this structure. NEP89 quenched the two films, and PET-MAD relaxed them, and then, with every mass set to 25 u, melted the middle of the stack at 5000 K, held it at 3200 K for 4.5 ps, cooled it to 1400 K in 9 ps and then to 100 K, and relaxed it. r²SCAN at 500 eV (PAW, Γ point, dipole correction) then relaxed it for up to 12 steps, towards 0.12 eV/Å. Atoms tagged 0 stayed where the potentials put them, and those tagged 2 moved as one body. The undoped stacks' and crystalline oxides' values were calculated beforehand in the DFT code, with the same PAW files. A threshold shift is the vacuum step of a blank, which is the same stack with a layer of HfO₂, less this stack's. The blank's layer has as many cations as this one. What HSE06 adds to the blank is taken from a blank with eight. No cell was tested for whether bonds still join the silica to the hafnia.", "check_against_measurements": "At this dose the method failed its check. With La, Al and Y, mean shifts from the blank were 0.165 V off, where predicting no shift gives 0.166, though the three came out in the measured order. From the stack with no layer, which wasn't the check's zero, they were 0.05 V off. The measured values were interpolated or scaled from other doses, and the other elements and quantities are unchecked at this one. No measured shift was compared for Ac. No measured shift was compared for Tl.", "limits": "There is no silicon channel, gate metal or fixed charge, and the layer was put at the interface by hand. The potentials have no explicit long-range electrostatics. PET-MAD's energies favour large dipoles more than r²SCAN's do, so it probably exaggerates differences between layers. The slab's free faces can set its gap. The melt's height is fixed by an assumed volume for each oxide, which the added thickness mostly repeats.", "note": "This is one small glass. Its step scatters from glass to glass by 0.6 to 1.2 V, depending on the layer, so only the mean of many is a prediction. A state's shares are as the DFT code divides it among the atoms, and another division would give other shares.", "zero_of_the_shifts": "The blank only adds HfO₂ to HfO₂, which should shift nothing, yet its vacuum step lies 0.21 ± 0.05 V from that of the stack with no layer, for an unknown cause. So the zero of these shifts is unsure by about that much, and those from the blank were mostly more negative than the measured ones.", "threshold_shift_of_all_cells_V": {"mean": -0.551, "standard_error": 0.073, "cells": 127, "mean_from_the_stack_with_no_layer": -0.332}, "r2SCAN": {"vacuum_step_hafnia_less_silica_eV": -0.669, "slab_gap_eV": 3.979, "highest_filled_state_shares": {"O": 0.57, "Si": 0.02, "Hf": 0.01, "Tl": 0.38, "Ac": 0.01}, "lowest_empty_state_shares": {"O": 0.43, "Si": 0.03, "Hf": 0.11, "Tl": 0.41, "Ac": 0.02}, "threshold_shift_V": -1.206, "largest_force_left_eV_per_angstrom": 0.066, "dopants": {"Ac": {"effective_coordination_number": 6.53, "oxygen_bond_angstrom": 2.56, "share_of_its_oxygens_on_Si": 0.62, "share_of_its_oxygens_on_Hf": 0.54}, "Tl": {"effective_coordination_number": 2.87, "oxygen_bond_angstrom": 2.509, "share_of_its_oxygens_on_Si": 0.86, "share_of_its_oxygens_on_Hf": 0.29}}, "Si_O_Si_bridges": 43, "oxygens_on_one_Si": 10, "O_O_bonds": 0}, "structure_from_the_learned_potentials": {"cell_angstrom": [10.5, 10.5, 28.0], "elements": "O Si Si Si O O O Si O O O Si Si O Si O Si Si Si O Si O O Si O O O Si Si O O O O O Si O O Si O O Si O O O O Si O O Si O O O O Si O Si O O O Si Si O O Si O O O O O O O O Hf O O Hf O O O O Hf O O Hf Hf O Hf O O O Hf O Hf O O O O O Hf O Hf O O O Hf O O Hf O O Hf Hf O O Hf O O O O Hf Hf O O O O Hf O Hf O O Hf O O O Hf O O O Hf O Hf O O Hf O Tl Ac O Ac Tl O O", "tags": "11100011111001000110111001011001110001011000001100101011000001110010000121212211121221122211111221212111221211112122221122111122221211222222112111111111", "positions_angstrom": [[10.191, 5.4, 12.758], [3.617, 4.816, 11.265], [6.75, 6.932, 9.07], [1.159, 3.825, 5.948], [6.919, 7.622, 5.963], [6.469, 1.469, 6.185], [9.835, 4.292, 9.884], [8.198, 4.186, 10.13], [5.473, 7.499, 12.95], [7.789, 1.144, 11.166], [4.354, 4.182, 12.565], [8.874, 3.632, 6.273], [10.361, 4.846, 8.448], [7.83, 6.77, 14.166], [3.841, 4.795, 5.751], [1.033, 4.197, 7.534], [7.846, 0.888, 6.862], [7.085, 1.387, 9.716], [4.238, 10.421, 10.055], [4.77, 3.497, 5.352], [4.971, 7.651, 11.425], [0.416, 0.92, 10.615], [1.669, 0.487, 12.997], [8.081, 8.376, 6.847], [1.217, 0.791, 8.184], [7.992, 3.809, 11.706], [1.856, 8.238, 7.365], [5.399, 3.502, 13.622], [0.745, 10.323, 9.408], [8.982, 2.022, 6.566], [10.392, 9.069, 8.817], [3.99, 6.404, 11.085], [6.256, 7.539, 10.461], [4.42, 9.144, 11.073], [2.26, 1.358, 7.082], [3.602, 4.779, 7.351], [3.718, 9.927, 8.575], [6.253, 7.188, 14.333], [2.317, 4.683, 5.159], [7.432, 2.954, 9.436], [7.621, 2.295, 12.332], [7.567, 8.204, 8.407], [1.594, 2.268, 5.933], [10.159, 4.002, 5.322], [4.715, 6.122, 5.43], [6.066, 3.047, 6.236], [2.036, 4.722, 11.623], [5.578, 0.816, 9.814], [0.318, 7.854, 7.841], [0.245, 6.421, 8.614], [1.924, 6.234, 13.83], [8.157, 9.908, 6.306], [6.059, 2.252, 12.767], [4.162, 3.597, 8.293], [6.552, 8.631, 15.136], [1.222, 4.97, 13.047], [7.372, 3.883, 5.711], [3.384, 2.216, 7.894], [7.768, 0.681, 8.448], [3.17, 9.232, 7.198], [5.41, 7.195, 6.44], [4.002, 4.037, 9.858], [7.572, 5.612, 9.606], [1.824, 0.398, 11.433], [5.585, 6.609, 7.955], [2.811, 0.039, 6.305], [1.733, 9.504, 10.484], [9.612, 7.793, 6.72], [8.996, 4.578, 7.596], [4.389, 8.449, 6.508], [5.712, 3.369, 7.807], [3.236, 0.972, 10.829], [4.182, 0.09, 22.412], [10.431, 8.59, 14.873], [5.654, 0.091, 21.027], [7.901, 0.008, 18.601], [2.889, 8.847, 22.784], [8.174, 7.089, 20.833], [1.109, 3.675, 14.012], [4.279, 0.517, 15.971], [1.636, 7.59, 15.191], [8.177, 3.59, 20.834], [7.035, 8.774, 19.256], [4.182, 3.59, 22.415], [6.766, 5.343, 21.319], [4.388, 2.421, 18.064], [2.907, 7.124, 18.671], [5.649, 7.091, 21.025], [0.083, 1.84, 22.835], [0.082, 8.842, 22.838], [8.107, 3.751, 18.597], [6.861, 5.382, 19.1], [2.914, 3.555, 18.685], [10.014, 6.182, 15.933], [7.251, 1.924, 19.077], [2.928, 0.091, 20.827], [5.33, 8.839, 22.84], [4.461, 8.031, 17.804], [9.434, 3.59, 22.415], [7.427, 6.629, 16.957], [1.515, 5.345, 21.313], [9.001, 8.58, 17.58], [8.619, 2.058, 13.554], [1.513, 0.283, 16.61], [1.519, 1.842, 21.312], [0.398, 7.094, 21.022], [9.717, 0.588, 18.355], [6.769, 1.84, 21.32], [3.296, 8.606, 15.166], [9.461, 5.516, 18.841], [1.099, 0.159, 18.442], [8.196, 7.126, 18.756], [5.654, 3.591, 21.028], [1.727, 1.913, 19.2], [1.518, 8.843, 21.311], [0.403, 0.092, 21.022], [0.08, 5.342, 22.838], [5.327, 5.342, 22.841], [1.686, 5.33, 19.172], [5.564, 1.902, 16.666], [9.432, 7.091, 22.415], [8.18, 0.084, 20.835], [6.61, 0.198, 17.04], [1.809, 3.7, 17.031], [6.67, 3.74, 16.997], [4.877, 9.152, 16.208], [2.926, 3.593, 20.831], [9.436, 0.088, 22.414], [8.14, 5.343, 22.789], [8.143, 1.843, 22.79], [8.812, 7.79, 15.713], [2.886, 5.347, 22.784], [1.78, 6.776, 17.019], [1.689, 8.775, 19.121], [6.767, 8.841, 21.318], [2.922, 7.1, 20.829], [0.401, 3.593, 21.023], [2.89, 1.844, 22.784], [4.179, 7.093, 22.413], [5.33, 1.84, 22.841], [5.742, 5.532, 17.142], [4.095, 5.336, 18.259], [8.14, 8.84, 22.791], [0.405, 5.097, 17.456], [6.578, 4.443, 14.095], [9.616, 7.245, 11.454], [2.261, 1.788, 15.023], [9.458, 3.643, 17.125], [8.889, 4.319, 14.514], [9.562, 10.296, 13.024], [5.276, 6.423, 15.403], [4.668, 2.876, 14.958]]}, "structure_after_r2SCAN": {"cell_angstrom": [10.5, 10.5, 28.0], "elements": "O Si Si Si O O O Si O O O Si Si O Si O Si Si Si O Si O O Si O O O Si Si O O O O O Si O O Si O O Si O O O O Si O O Si O O O O Si O Si O O O Si Si O O Si O O O O O O O O Hf O O Hf O O O O Hf O O Hf Hf O Hf O O O Hf O Hf O O O O O Hf O Hf O O O Hf O O Hf O O Hf Hf O O Hf O O O O Hf Hf O O O O Hf O Hf O O Hf O O O Hf O O O Hf O Hf O O Hf O Tl Ac O Ac Tl O O", "tags": "11100011111001000110111001011001110001011000001100101011000001110010000121212211121221122211111221212111221211112122221122111122221211222222112111111111", "positions_angstrom": [[10.102, 5.846, 12.488], [3.504, 5.023, 11.123], [6.751, 6.937, 9.061], [1.159, 3.825, 5.948], [6.919, 7.622, 5.963], [6.469, 1.469, 6.185], [9.865, 4.262, 9.865], [8.24, 4.218, 10.117], [5.4, 7.671, 12.833], [7.652, 1.216, 11.211], [4.132, 4.445, 12.497], [8.874, 3.632, 6.273], [10.361, 4.846, 8.448], [7.85, 7.153, 13.964], [3.841, 4.795, 5.751], [1.033, 4.197, 7.534], [7.846, 0.888, 6.862], [7.078, 1.444, 9.696], [4.22, 10.551, 9.998], [4.77, 3.497, 5.352], [4.925, 7.793, 11.32], [0.345, 1.012, 10.535], [1.649, 0.82, 12.91], [8.081, 8.376, 6.847], [1.217, 0.791, 8.184], [8.063, 3.84, 11.682], [1.856, 8.238, 7.365], [5.351, 3.903, 13.431], [0.71, 10.346, 9.407], [8.982, 2.022, 6.566], [10.392, 9.069, 8.817], [3.925, 6.588, 10.901], [6.239, 7.602, 10.411], [4.442, 9.31, 11.024], [2.26, 1.358, 7.082], [3.602, 4.779, 7.351], [3.718, 9.927, 8.575], [6.249, 7.488, 14.184], [2.317, 4.683, 5.159], [7.476, 2.991, 9.405], [7.462, 2.421, 12.332], [7.567, 8.204, 8.407], [1.594, 2.268, 5.933], [10.159, 4.002, 5.322], [4.715, 6.122, 5.43], [6.066, 3.047, 6.236], [1.907, 4.98, 11.375], [5.54, 0.954, 9.706], [0.318, 7.854, 7.841], [0.245, 6.421, 8.614], [1.935, 6.569, 13.534], [8.157, 9.908, 6.306], [5.874, 2.573, 12.588], [4.162, 3.597, 8.293], [6.499, 8.976, 14.898], [1.111, 5.355, 12.784], [7.372, 3.883, 5.711], [3.384, 2.216, 7.894], [7.768, 0.681, 8.448], [3.17, 9.232, 7.198], [5.41, 7.195, 6.44], [3.979, 4.113, 9.826], [7.595, 5.644, 9.61], [1.783, 0.585, 11.363], [5.585, 6.609, 7.955], [2.811, 0.039, 6.305], [1.699, 9.616, 10.531], [9.612, 7.793, 6.72], [8.996, 4.578, 7.596], [4.389, 8.449, 6.508], [5.712, 3.369, 7.807], [3.188, 1.112, 10.703], [4.233, 0.539, 22.15], [10.535, 8.9, 14.639], [5.706, 0.54, 20.765], [7.957, 0.435, 18.345], [2.941, 9.297, 22.522], [8.226, 7.538, 20.571], [0.935, 4.082, 13.776], [4.343, 1.004, 15.788], [1.768, 7.962, 14.885], [8.229, 4.039, 20.572], [7.103, 9.205, 18.995], [4.233, 4.04, 22.153], [6.817, 5.792, 21.057], [4.5, 2.931, 17.87], [2.932, 7.579, 18.399], [5.7, 7.541, 20.763], [0.134, 2.289, 22.573], [0.134, 9.291, 22.576], [8.209, 4.168, 18.348], [6.932, 5.801, 18.868], [2.979, 4.01, 18.444], [10.011, 6.512, 15.688], [7.289, 2.354, 18.8], [2.98, 0.541, 20.564], [5.381, 9.288, 22.578], [4.456, 8.532, 17.574], [9.485, 4.039, 22.153], [7.451, 7.069, 16.735], [1.567, 5.794, 21.051], [9.107, 8.968, 17.327], [8.286, 2.234, 13.684], [1.594, 0.711, 16.384], [1.57, 2.292, 21.05], [0.449, 7.543, 20.76], [9.765, 1.015, 18.081], [6.82, 2.29, 21.058], [3.397, 9.016, 14.873], [9.519, 5.94, 18.577], [1.154, 0.605, 18.197], [8.268, 7.562, 18.501], [5.705, 4.041, 20.766], [1.774, 2.374, 18.94], [1.57, 9.292, 21.048], [0.454, 0.542, 20.759], [0.132, 5.791, 22.576], [5.379, 5.791, 22.579], [1.715, 5.767, 18.913], [5.672, 2.335, 16.489], [9.483, 7.54, 22.153], [8.231, 0.534, 20.572], [6.679, 0.594, 16.787], [1.922, 4.149, 16.76], [6.821, 4.173, 16.726], [4.908, 9.63, 15.976], [2.978, 4.042, 20.569], [9.488, 0.538, 22.152], [8.192, 5.792, 22.526], [8.194, 2.292, 22.528], [8.894, 8.14, 15.482], [2.938, 5.796, 22.522], [1.833, 7.191, 16.728], [1.719, 9.217, 18.87], [6.819, 9.29, 21.056], [2.974, 7.55, 20.567], [0.453, 4.043, 20.76], [2.942, 2.293, 22.521], [4.23, 7.542, 22.151], [5.382, 2.29, 22.579], [5.808, 5.904, 16.994], [4.14, 5.806, 18.087], [8.192, 9.29, 22.529], [0.47, 5.507, 17.195], [6.543, 4.906, 13.653], [9.194, 7.735, 11.511], [2.347, 2.318, 14.844], [9.576, 4.004, 16.923], [8.849, 4.639, 14.293], [9.602, 10.694, 13.05], [5.312, 6.687, 15.252], [4.772, 3.375, 14.868]]}, "run_times": ["melt and quench of 2 cells with the learned potential PET-MAD, 64 runs (152 atoms): 2,760 to 8,044 s each on 4 vCPUs (AMD EPYC).", "r²SCAN relaxation, 127 runs (152 atoms): 263 to 1,882 s each on 16 vCPUs (AMD EPYC, Intel Xeon).", "HSE06 single point, 4 runs (152 atoms): 665 to 1,235 s each on 16 vCPUs (AMD EPYC, Intel Xeon)."]}